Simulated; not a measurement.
{"formula": "LuAl3C3", "space_group": "P6_3/mmc", "property": "Seebeck coefficient against doping and temperature", "of": {"carriers": "electrons"}, "method": {"name": "Boltzmann equation at a constant relaxation time, on r²SCAN's bands with spin–orbit coupling", "program": "The DFT code and BoltzTraP2 26.3.1", "known_error": "In our tests on 18 doped crystals with gaps under 1 eV in r²SCAN, it missed 76 measured coefficients by 24 μV/K in the median, and nine in ten by under 100. Our checks add no k-points between the lines that a note describes, so a value can occasionally be off by several times what they show, above all where many bands cross near an edge, as in a supercell."}, "notes": ["Each mass is that of one parabolic band with as many electrons and the same conductivity or Seebeck coefficient. Those are of the electrons alone, and count the undoped crystal's own among them.", "The values without an axis are for grains of all orientations side by side.", "While one sign of carrier conducts, the coefficient depends on how the relaxation time changes with energy, and not on its length. The second set of values has scattering in proportion to the density of states, which in doped crystals missed measurements by more, nearly always falling short, and sometimes had the wrong sign.", "The highest power factor is sought among the dopings of 10¹⁷ to 10²¹ per cm³ that give the coefficient the carriers' own sign, and leave the Fermi level within 0.5 eV of the gap.", "Doping only moves the Fermi level in the static crystal's bands, which is crude at 10²¹ per cm³. Phonon drag and polarons are left out, and whether the crystal can be so doped or so heated isn't calculated."], "caution": "Some of these results are doubtful; see the notes after them.", "values": {"net_doping_per_cm3": [1e+18, 1e+19, 1e+20, 1e+21], "seebeck_coefficient_microvolt_per_K": {"300 K": [-467, -278, -110, -32], "600 K": [-143, -318, -184, -60], "900 K": [-98, -176, -225, -84]}, "seebeck_coefficient_with_scattering_by_density_of_states_microvolt_per_K": {"300 K": [-414, -231, -74, -13], "600 K": [-1, -233, -134, -31], "900 K": [-4, -71, -163, -51]}, "seebeck_coefficient_by_axis_microvolt_per_K": {"a": {"300 K": [-471, -278, -111, -35], "600 K": [-332, -351, -186, -64], "900 K": [-247, -285, -235, -90]}, "c": {"300 K": [-447, -274, -106, -7], "600 K": [175, -181, -170, -22], "900 K": [156, 87, -173, -39]}}, "conductivity_over_relaxation_time_1e18_per_ohm_m_s": {"300 K": [0.091, 0.9, 8.7, 72], "600 K": [0.45, 0.97, 8.4, 70], "900 K": [1.9, 2.1, 8.2, 69]}, "conductivity_over_relaxation_time_by_axis_1e18_per_ohm_m_s": {"a": {"300 K": [0.11, 1.1, 11, 96], "600 K": [0.42, 1.2, 11, 95], "900 K": [1.8, 2.3, 10, 93]}, "c": {"300 K": [0.048, 0.46, 4.3, 24], "600 K": [0.5, 0.56, 4.0, 22], "900 K": [2.1, 1.9, 3.8, 21]}}, "undoped_seebeck_coefficient_microvolt_per_K": {"300 K": -80, "600 K": -83, "900 K": -88}, "undoped_seebeck_coefficient_with_scattering_by_density_of_states_microvolt_per_K": {"300 K": 146, "600 K": 50, "900 K": 4}, "undoped_seebeck_coefficient_by_axis_microvolt_per_K": {"a": {"300 K": -442, "600 K": -302, "900 K": -240}, "c": {"300 K": 364, "600 K": 217, "900 K": 163}}, "undoped_conductivity_over_relaxation_time_1e18_per_ohm_m_s": {"300 K": 0.011, "600 K": 0.43, "900 K": 1.9}, "undoped_conductivity_over_relaxation_time_by_axis_1e18_per_ohm_m_s": {"a": {"300 K": 0.0091, "600 K": 0.38, "900 K": 1.8}, "c": {"300 K": 0.015, "600 K": 0.55, "900 K": 2.1}}, "undoped_carriers_of_each_sign_per_cm3": {"300 K": 6.5e+16, "600 K": 2.8e+18, "900 K": 1.4e+19}, "fermi_level_above_the_conduction_band_bottom_eV": {"300 K": [-0.08, -0.01, 0.08, 0.36], "600 K": [-0.15, -0.08, 0.06, 0.35], "900 K": [-0.16, -0.13, 0.01, 0.34]}, "conductivity_mass_in_electron_masses": {"300 K": [0.31, 0.31, 0.32, 0.39], "600 K": [0.33, 0.33, 0.34, 0.4], "900 K": [0.35, 0.35, 0.35, 0.41]}, "seebeck_mass_in_electron_masses": {"300 K": [0.85, 0.85, 0.87, 1.1], "600 K": [0.88, 0.88, 0.9, 1.0], "900 K": [0.91, 0.91, 0.93, 0.99]}, "highest_power_factor_over_relaxation_time_1e10_W_per_m_K2_s": {"300 K": 11, "600 K": 31, "900 K": 56}, "doping_at_that_power_factor_per_cm3": {"300 K": 8e+19, "600 K": 2e+20, "900 K": 4e+20}, "seebeck_coefficient_at_that_power_factor_microvolt_per_K": {"300 K": -126, "600 K": -125, "900 K": -131}, "gap_of_these_bands_eV": 0.28}, "structure": {"cell": {"a": 3.388, "c": 17.041}, "sites": [["Lu", "2a", 0, 0, 0], ["Al", "2c", "1/3", "2/3", 0.25], ["Al", "4f", "1/3", "2/3", 0.6323], ["C", "2d", "1/3", "2/3", 0.75], ["C", "4f", "1/3", "2/3", 0.0906]], "relaxed_in": "r²SCAN", "starting_structure": "a calculated one from the Materials Project"}, "ground_state": {"method": "r²SCAN", "program": "dft", "energy_above_hull_meV_per_atom": 0, "magnetic_order": "none"}, "notes_on_the_results": {"notes": ["The undoped crystal's own electrons and holes change the coefficient by 10 μV/K or more up to 10¹⁹ per cm³ at 600 K and up to 10¹⁹ at 900 K, and the second set's often at heavier doping and lower temperature too. Those values hang on the gap, and on giving electrons and holes the same relaxation time. r²SCAN usually makes a gap too narrow. HSE06 gives these bands a gap of 0.70 eV.", "The bands have a gap of 0.28 eV, against a gap of 0.28 eV without spin–orbit coupling.", "The sums count the calculated bands' states within 1.2 eV of the band edges, with BoltzTraP2's limit on the Fermi function's argument (fd._FD_XMAX) set to 60. For the second set, our script finds the mean squared velocity at each energy in bins of 0.005 meV, on up to eight randomly shifted k-meshes.", "BoltzTraP2 interpolated the bands from 212 k-points that symmetry leaves distinct, and misses further points near the edges by about 2 meV. The crystal's lattice planes lie up to 17.0 Å apart, so each k-point near a band edge was put on a line of 12 across the zone, at right angles to those planes. As a check, the sums were repeated with lines of half as many, and with a Fourier series that is smoother from one line to the next, and on a coarser mesh of the interpolated bands, each time with other random shifts. That changes the given tables of Seebeck coefficients and conductivities by 5% or less, with a coefficient's size taken as at least 86 μV/K and at most 500.", "The undoped values hang on the gap, and the coefficient above all on the assumption that electrons and holes have the same relaxation time. At 300, 600 and 900 K the two sets disagree even in its sign, so the bands alone don't settle it. At 300 K they hold only for a perfect crystal, since a real one's defects can outnumber so few carriers.", "The remaining notes are on the crystal's structure and ground state.", "In r²SCAN, a gap as narrow as this crystal's is often half the real one, or less."]}, "run_times": {"this_property": ["r²SCAN+SOC single point with band energies, 3 runs (14 atoms, 162 k-points): from 11 s (bands at 39 k-points) to 17 s (bands at 78 k-points) on 16 vCPUs (AMD EPYC), summing to 41 s.", "r²SCAN+SOC single point with band energies (14 atoms, 162 k-points, bands at 109 k-points): 2.0 min on 4 vCPUs (Intel Xeon).", "BoltzTraP2, band interpolation and Boltzmann transport, 4 runs (14 atoms, 8 bands): from 13 s to 25 s (both of those: 212 irreducible k-points) on 4 vCPUs (AMD EPYC), summing to 66 s.", "Together these used 23 vCPU-minutes."]}}